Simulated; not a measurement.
{"formula": "Ge3As4", "space_group": "P-43m", "property": "relaxed structure and formation energy", "method": {"name": "r²SCAN", "program": "dft", "known_error": "On compounds other than oxides and halides in our tests, it missed measured formation enthalpies by 0.06 eV per atom and volumes by 1.6% on average. Its competing phases and elements may have used any of our builds. Put on one zero, their energies agreed within 0.13 meV per atom in nine of ten, but about one magnetic run in fifty ended in another state."}, "notes": ["A learned potential took the relaxation's first steps, and DFT finished it. No distortion of lower symmetry was looked for, except any that an order of spins or orbitals brings, so the crystal may be unstable against one.", "The hull is built from a list of measured and predicted phases of these elements, in the same method. Most of those were relaxed by a learned potential and then loosely by DFT, which in a few left the potential's cell as it was.", "Our list of phases has no other structure of this formula, so none was compared.", "The relaxed crystal is itself among the listed phases, one from the Materials Project."], "caution": "Some of these results are doubtful; see the notes after them.", "values": {"formation_energy_eV_per_atom": -0.006, "energy_above_hull_meV_per_atom": 56, "cohesive_energy_eV_per_atom": 3.31, "band_gap_eV": 0.4, "gap_is_direct": false, "least_direct_gap_eV": 0.48, "density_g_per_cm3": 5.27, "volume_Å3_per_atom": 23.29, "magnetic_order": "none", "dimensions_of_bonding": 3, "is_polar": false, "nearest_neighbours_Å": {"Ge–As": 2.47}, "neighbours": {"Ge": "4 As at 2.47 Å [GeAs₄ tetrahedron, angles 104 to 122°]", "As": "3 Ge at 2.47 Å"}, "shortest_distances_of_other_pairs_Å": {"Ge–Ge": 3.86}, "lowest_mixture_of_other_formulas": [{"formula": "GeAs", "space_group": "C2/m", "share_of_atoms": 0.571, "formation_energy_eV_per_atom": -0.061, "structure_is_from": "the Materials Project"}, {"formula": "GeAs2", "space_group": "Pbam", "share_of_atoms": 0.429, "formation_energy_eV_per_atom": -0.064, "structure_is_from": "the Materials Project"}], "energy_above_that_mixture_meV_per_atom": 56}, "structure": {"cell": {"a": 5.463}, "sites": [["Ge", "3c", 0, 0.5, 0.5], ["As", "4e", 0.2207, 0.2207, 0.2207]], "relaxed_in": "r²SCAN", "before_relaxation": {"source": "a calculated one from the Materials Project", "space_group": "P-43m", "cell": {"a": 5.464}, "sites": [["Ge", "3c", 0, 0.5, 0.5], ["As", "4e", 0.2207, 0.2207, 0.2207]]}}, "notes_on_the_results": {"notes": ["With a gap as narrow as this crystal's, r²SCAN can put the wrong valley lowest, as it does in Ge.", "Through its 4 As, Ge shares corners with 8 Ge (Ge–As–Ge 103°).", "The formation energy is relative to diamond Ge and black As (not its usual form).", "No moments survive from a start with parallel spins.", "The band gap is indirect, from a point near k = (0.14, 0.14, 0) to Γ. At their nearest, the two edges' k-points lie 0.23 Å⁻¹ apart. The least direct gap lies at Γ. Here k is in the reciprocal axes of the conventional cell.", "In r²SCAN, a gap as narrow as this crystal's is often half the real one, or less."]}, "run_times": {"relaxation_and_ground_state": ["The learned potential PET-MAD, first guess at the structure, which DFT may not use (7 atoms): 13 s on 4 vCPUs (Intel Xeon).", "r²SCAN single point, 4 runs (7 atoms): from 5 s (5×5×5 k-mesh, light settings) to 8 s (256 k-points) on 4 vCPUs (AMD EPYC), summing to 27 s.", "r²SCAN relaxation (7 atoms, 108 k-points, 5 steps): 10 s on 4 vCPUs (AMD EPYC).", "r²SCAN single point with band energies, 2 runs (7 atoms, 128 k-points): 8 s (bands at 9 k-points) and 13 s (bands at 49 k-points) on 4 vCPUs (AMD EPYC).", "Together these used 4.7 vCPU-minutes."]}}